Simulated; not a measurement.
{"formula": "LaV2O6(IO3)", "space_group": "Pbcm", "property": "point defect", "of": {"defect": "Zr on La's site"}, "method": {"name": "r²SCAN supercell at one k-point, searched from several starting structures in PBEsol, relaxed in VASP, given its energies by single points in our DFT code, corrected for its size, and set against HSE06's band edges", "program": "VASP 6.6.1 for the supercells' structures, with our DFT code for their energies, our DFT code for the band edges and the permittivity, our DFT code for the search for higher spins, and pydefect 0.10.1 for the correction", "known_error": "Twenty donors' levels were 0.15 eV from measured ones on average, but the seven deeper than 0.1 eV were 0.4 off and the worst 1.4; formation energies were 0.5 eV off for Schottky and Frenkel pairs, nearly all in halides, and a like calculation of neutral oxygen vacancies was 0.8 eV off. All those tests but the oxygen vacancies' had VASP's energies for the supercells, and not our DFT code's. For those energies the cells weren't relaxed again in our DFT code, which would usually change the energies only slightly. A capture's relaxation and emission peak are more sensitive to that."}, "notes": ["Charges from +1 to −1 were calculated, in a supercell of 104 atoms whose images lie 10.2 Å apart. There, at one mean-value k-point, away from Γ, VASP relaxed ten defect structures with PBEsol, and then, with r²SCAN, the best at each charge that the defect held. A relaxation stops, often at its first step in the second functional, once it is predicted to gain under 4 meV more in the first or 8 meV in the second, and that gain is counted. One that runs out of steps may have up to 50 meV left. The size correction (after Kumagai and Oba) uses a static permittivity of 12 to 22 by axis.", "The remaining notes are on the crystal's structure and ground state.", "In our tests on thirteen oxides of pentavalent V, the gap in r²SCAN was from 13% narrower than the measured one to 30% wider, and more often wider."], "caution": "Some of these results are doubtful; see the notes after them.", "values": {"host_band_gap_eV": 3.95, "stable_charges": [1, 0], "further_charges_may_be_stable": true, "transition_levels": [{"charges": "+1/0", "above_valence_band_eV": 2.98, "below_conduction_band_eV": 0.97}], "formation_energy_with_fermi_level_at_valence_band_top_eV": {"+1": -0.69, "0": 2.29}, "formation_energy_with_fermi_level_in_mid_gap_eV": 1.29, "growth_for_these_energies": {"chemical_potentials_from_elements_at_0_K_eV": {"Zr": -11.57, "La": -11.05}, "in_equilibrium_with": ["solid LaVO₄ from the Materials Project", "solid V₂O₅ from our own calculations", "solid ZrV₂O₇ from the Materials Project"]}, "unpaired_electrons": {"+1": 0, "0": 1}, "capture_of_a_carrier": {"charge_before": 0, "captures": "hole", "zero_phonon_line_eV": 2.98, "relaxation_energy_eV": 0.6, "mean_phonon_energy_meV": 77, "huang_rhys_factor": null, "classical_barrier_to_nonradiative_capture_eV": null, "emission_peak_if_radiative_eV": 2.38, "emission_width_at_300_K_eV": 0.53}}, "structure": {"cell": {"a": 7.105, "b": 14.63, "c": 7.285}, "sites": [["La", "4d", 0.1521, 0.0485, 0.25], ["V", "4c", 0.4726, 0.25, 0], ["V", "4d", 0.1789, 0.7711, 0.25], ["I", "4d", 0.2961, 0.4421, 0.25], ["O", "4c", 0.7442, 0.25, 0], ["O", "4d", 0.0095, 0.6951, 0.25], ["O", "4d", 0.0833, 0.8735, 0.25], ["O", "4d", 0.4619, 0.7768, 0.25], ["O", "4d", 0.4773, 0.9953, 0.25], ["O", "8e", 0.1761, 0.5082, 0.0718], ["O", "8e", 0.3404, 0.1591, 0.0416]], "relaxed_in": "r²SCAN", "starting_structure": "a measured one from the Crystallography Open Database"}, "ground_state": {"method": "r²SCAN", "program": "our DFT code", "energy_above_hull_meV_per_atom": 0, "magnetic_order": "none"}, "notes_on_the_results": {"notes": ["Aligned by the mean electrostatic potential, HSE06's valence-band top lies 0.61 eV below r²SCAN's, and its conduction-band bottom 0.55 eV above r²SCAN's, whose gap is 2.80 eV with the supercell's settings. These values leave out spin–orbit coupling, which hardly changes the ground state's gap. Unless it is said below, a deep level stays put while those edges move, so its depth changes by that edge's shift.", "The formation energies and levels are from single points in our DFT code with r²SCAN, at the same k-point, on the structures that VASP relaxed: the perfect cell's and the defect's at charges of +1, 0 and −1. The elements' energies are our DFT code's too, as the chemical potentials are. The structures, the spins, the orbitals that decide which states count and the relaxation that follows a capture are VASP's. So are r²SCAN's own gap and band edges above, and the energy by which the perfect crystal traps a carrier, which therefore compares only roughly with the energies here.", "At a charge of +1, it has 7 O at 2.07 to 2.40 Å, where La had 9 O at 2.43 to 2.73 Å (of which 2 O are now 3.40 Å away), and lies 0.4 Å off the site. At a charge of 0, with one unpaired electron and 77% of the atoms' spin on two V, it has 7 O at 2.09 to 2.63 Å, where La had 9 O at 2.43 to 2.73 Å (of which 2 O are now 3.50 Å away), and lies 0.5 Å off the site. At a charge of −1, with two unpaired electrons and 77% of the atoms' spin on two V, it has 6 O at 2.04 to 2.29 Å, where La had 9 O at 2.43 to 2.73 Å (of which 3 O are now 2.94 to 3.58 Å away), and lies 0.6 Å off the site.", "By these energies the crystal can't form from I₂ and O₂ at 1000 K and 1 bar (−1.06 eV for I and −1.10 eV for O), so the growth that needs the least of those gases is taken, whether or not it is the best.", "Where a closed shell's last filled and first empty orbitals lay close in energy and were at least partly localised, our DFT code relaxed it in r²SCAN both without spin and as a triplet. For the charge of −1, where they lay 0.02 eV apart, the triplet was then relaxed in VASP too, and there it lies 1.68 eV lower than the closed shell once the spread carriers have moved with the band edges (0.58 eV lower before), and so takes its place. No state with opposed spins and no net moment was sought.", "At a charge of 0 the defect can capture a hole from the valence-band top, which frees 2.98 eV. The atoms then move, by 2.3 amu^½ Å in mass-weighted distance, and give 0.60 eV to phonons, so the emission peaks at 2.38 eV. Of that relaxation, 0.23 eV is the correction for the cell's size, mostly for the ions' polarisation beyond it. The motion and its forces are only those within the cell. By the forces that set off that motion, the phonons' mean energy is 77 meV. That makes the band 0.51 eV wide at half its height in the cold, and 0.53 eV at 300 K. The classical barrier to capture and the Huang–Rhys factor are too sensitive to the small forces that were left on the initial structure to be given. Any error in HSE06's gap passes into these energies. Stiff modes rule the phonons' mean energy, so a Huang–Rhys factor made from it would be a lower bound. This isn't the light of a transition within Zr's own d or f shells, which wasn't calculated. The hole is taken from its band's edge, though by this method it first traps itself in this crystal, by 0.57 eV, which would lower the zero-phonon line by as much. In our tests in GaN, this method's emission peaks were 0.15 to 0.9 eV too low.", "Where Zr has a partly filled d or f shell, its levels are less sure, since r²SCAN misplaces such a shell. At a charge of −1 the extra electrons spread widely from each of the search's usual starting structures that settled in PBEsol, whose conduction band lies too low. A DX centre isn't ruled out.", "At a charge of −1, but for the move of the conduction-band bottom to HSE06's, electrons are bound hardly more deeply than in the perfect crystal, if at all, and may lie on the host. So that charge isn't counted. Whether a charge more negative than 0 is stable isn't known, since that turns on an energy that this method can't give.", "These numbers aren't settled, and are only for information. With the Fermi level at the valence-band top, the formation energy came out at 5.48 eV at a charge of −1. Counted from the valence-band top, the runs put the level (0/−1) at 3.18 eV.", "With the Fermi level less than 0.69 eV above the valence-band top its energy is below zero, so it would form until it had pushed the Fermi level back.", "Each charge's spin was chosen at a k-point that splits degenerate levels, and in PBEsol unless another came close there or a triplet was run as above, so a higher one may be the true one. Only the nearest neighbours are listed, so longer bonds may be left out. In such a compound of V, HSE06's gap may be too wide as well as too narrow, and the levels' depths err with it. The edges' error also passes into the formation energies of charged states, and of those with a shallow or localised carrier."]}, "run_times": {"this_property": ["Our DFT code, r²SCAN single point (52 atoms, 18 k-points): 28 s on 4 vCPUs (AMD EPYC).", "Our DFT code, HSE06 single point with band energies (52 atoms, 18 k-points, bands at 1 k-point): 7.7 min on 32 vCPUs (AMD EPYC).", "Our DFT code, r²SCAN single point with band energies (52 atoms, 24 k-points, bands at 4 k-points): 16 s on 16 vCPUs (AMD EPYC).", "Our DFT code, r²SCAN DFPT Γ-point phonons, permittivity and Born charges with their ground state (52 atoms, 24 k-points, further k-points of its own for the field's response): 6.4 min on 16 vCPUs (AMD EPYC).", "pydefect, finite-size charge corrections, 14 runs: 2 to 5 s each on 4 vCPUs, summing to 32 s.", "Our DFT code, r²SCAN relaxation of a supercell's atoms, to compare its spins (104 atoms, 1 k-point, 7 steps): 6.2 min on 4 vCPUs (Intel Xeon).", "Our DFT code, r²SCAN relaxation of a supercell's atoms, to compare its spins (104 atoms, 1 k-point, spin-polarised, 10 steps): 10 min on 16 vCPUs (Intel Xeon).", "Our DFT code, r²SCAN single point, 4 runs (104 atoms, 1 k-point): from 61 s to 3.3 min (spin-polarised) on 4 vCPUs (Intel Xeon), summing to 8.2 min.", "Its runs, timed or not, include those on the perfect crystal, and any on an element, but not those behind its hull of competing phases."]}}